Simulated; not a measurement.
{"formula": "NiPd2", "space_group": "Immm", "property": "magnetic moments under pressure", "method": {"name": "r²SCAN, from cells of slightly less and more volume with the shape and atoms relaxed, at 0 K", "program": "dft", "known_error": "In our tests of r²SCAN on three strongly magnetic metals, the net moment's fall with pressure was within 12% of the measured one in two of them, but three times too small in YFe₂, and in 29 crystals whose d ln m/d ln V was 1 or more, another meta-GGA found no magnetic order in half, and typically differed by a factor of two in the rest."}, "notes": ["The remaining notes are on the crystal's structure and ground state.", "r²SCAN can give a metal moments that are too large, or that the real one lacks, and can choose the wrong order."], "caution": "Some of these results are doubtful; see the notes after them.", "structure": {"cell": {"a": 2.729, "b": 3.627, "c": 8.291}, "sites": [["Ni", "2a", 0, 0, 0], ["Pd", "4i", 0, 0, 0.3402]], "relaxed_in": "r²SCAN", "starting_structure": "a calculated one from the Alexandria database"}, "values": {"hydrostatic_bulk_modulus_GPa": 185}, "ground_state": {"method": "r²SCAN", "program": "dft", "energy_above_hull_meV_per_atom": 46, "magnetic_order": "ferromagnetic"}, "notes_on_the_results": {"notes": ["Those differ slightly, which adds to the error of any difference between the runs, and can by itself fail a check.", "With 2% less and more volume (steps of 0.02 in ln V), and the shape and atoms relaxed, in the same magnetic order, the pressure changes by +3.89 and −3.49 GPa, which is a bulk modulus of 185 GPa. Each 1% of volume changes a by 0.34%, b by 0.23% and c by 0.43%.", "The integral of the spin density's size, which is 0.62 μB per atom, changes by −0.44% when squeezed and by +0.42% when stretched, so d ln m/d ln V is 0.21. The net moment changes by −0.005 and +0.005 μB per formula unit.", "The remaining notes are on the crystal's structure and ground state.", "Another structure of this formula, one from Alexandria in space group I4/mmm, lies 43 meV per atom below the crystal."]}, "run_times": {"this_property": ["r²SCAN relaxation in a fixed cell, 6 runs (3 atoms, 5,184 k-points, spin-polarised): from 45 s (2 steps) to 82 s (3 steps) on 16 vCPUs (AMD EPYC), summing to 6.2 min.", "r²SCAN relaxation in a fixed cell, 2 runs (3 atoms, 5,184 k-points, spin-polarised, 1 step): 16 to 18 s each on 16 vCPUs (AMD EPYC).", "Together these used 1.8 vCPU-hours."]}}